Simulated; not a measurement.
{"material": "amorphous Ti₇₂Ta₂₁Lu₇ oxide", "nominal_atomic_percent": {"Lu": 2.28, "O": 67.43, "Ta": 6.84, "Ti": 23.45}, "how_its_cells_were_made": "The learned potential PET-MAD-S 1.6 cooled 6 melts of about 100 atoms (starting temperature 3000 to 3200 K) at 66 to 71 K/ps, with its pressure corrected to DFT's, to 45% of their starting temperature, and then to 300 K in a few ps. VASP, in r²SCAN+rVV10 without spin, then relaxed each glass's atoms and volume at 0 K. Springs kept the hot anions from pairing. So fast a quench leaves more disorder than a real glass has, and the composition may really crystallise or unmix.", "cell": "Number 5 of 5. One cell's values scatter about the glass's.", "atoms_in_the_cell": {"Lu": 1, "O": 67, "Ta": 7, "Ti": 24}, "structure": {"method": "A learned potential's quench, last relaxed in r²SCAN+rVV10 by our DFT code.", "cubic_cell_side_angstrom": 10.545, "positions_angstrom": {"Lu": [[2.37, 2.24, 2.34]], "O": [[5.73, 9.12, 6.75], [0.57, 4.77, 3.3], [3.87, 10.48, 7.91], [8.28, 1.1, 9.53], [7.67, 5.78, 1.68], [5.09, 4.23, 7.5], [4.91, 4.78, 0.88], [6.81, 9.3, 9.54], [6.09, 6.59, 8.85], [6.08, 9.4, 2.57], [10.41, 0.13, 5.55], [2.2, 0.56, 0.88], [1.39, 3.97, 8.04], [2.08, 9.67, 6.0], [8.21, 8.24, 1.36], [5.73, 2.25, 5.7], [3.4, 5.69, 9.06], [6.51, 0.86, 7.55], [1.37, 10.54, 8.58], [5.3, 6.78, 3.16], [10.25, 5.99, 1.16], [3.46, 7.74, 7.79], [3.75, 10.41, 2.62], [10.32, 1.76, 7.72], [8.45, 4.75, 4.3], [8.63, 0.22, 2.57], [4.87, 0.21, 10.52], [0.82, 8.05, 1.63], [2.52, 6.38, 0.7], [6.62, 3.55, 2.59], [4.55, 2.28, 1.87], [3.77, 7.87, 4.95], [6.83, 1.46, 0.99], [10.19, 9.67, 0.2], [5.47, 4.65, 4.4], [0.54, 2.09, 3.47], [4.52, 10.26, 4.99], [1.19, 10.12, 3.26], [6.22, 1.22, 3.54], [3.1, 5.58, 3.07], [8.73, 7.07, 9.7], [9.14, 3.3, 1.98], [2.77, 8.94, 10.3], [0.32, 1.77, 10.39], [0.67, 7.36, 9.27], [9.56, 9.43, 8.18], [9.96, 4.01, 9.64], [0.27, 7.81, 6.35], [1.78, 3.79, 0.99], [5.74, 2.43, 9.35], [7.31, 9.67, 4.93], [5.3, 7.51, 0.66], [8.76, 2.04, 4.26], [3.38, 2.9, 4.14], [3.07, 5.23, 6.0], [7.94, 3.44, 7.43], [9.75, 5.6, 7.49], [0.15, 3.7, 5.82], [3.25, 8.09, 2.35], [9.65, 8.94, 3.91], [7.53, 7.3, 4.11], [7.41, 4.05, 10.47], [2.86, 2.15, 9.49], [5.55, 6.55, 6.06], [1.22, 7.26, 3.96], [2.31, 1.97, 6.42], [8.03, 7.53, 7.06]], "Ta": [[6.87, 7.62, 10.21], [10.01, 0.4, 9.35], [1.35, 6.23, 2.36], [3.1, 0.29, 9.61], [7.02, 5.52, 3.38], [9.77, 7.55, 7.85], [9.76, 3.78, 7.72]], "Ti": [[2.1, 9.5, 1.76], [4.49, 8.85, 3.47], [1.35, 3.19, 9.95], [4.68, 5.97, 7.83], [5.33, 0.53, 1.84], [6.83, 7.9, 5.87], [9.87, 7.88, 0.51], [6.54, 0.65, 9.4], [2.49, 7.27, 9.47], [8.98, 4.57, 0.7], [0.75, 8.74, 4.86], [5.12, 2.86, 3.92], [7.79, 2.0, 2.65], [8.0, 8.99, 3.13], [1.98, 3.75, 6.36], [6.21, 2.84, 7.45], [5.9, 3.28, 0.54], [6.08, 0.28, 5.67], [4.1, 6.02, 4.7], [10.08, 0.55, 3.8], [9.96, 3.62, 4.03], [3.81, 9.13, 6.63], [4.23, 6.3, 1.54], [1.16, 0.66, 6.81]]}}, "density": {"method": "The volume that VASP's r²SCAN+rVV10 gave after the learned potential's quench.", "known_error": "It was 4% from the measured density (root mean square) in 45 oxide glasses and dense films.", "g_per_cm3": 5.19}, "thermal_conductivity": {"method": "Calculated by the harmonic theory of Allen and Feldman, in r²SCAN+rVV10 without spin, by our plane-wave PAW DFT code. That relaxed the cell's atoms again at its volume, to 0.003 eV/Å, and found its force constants by perturbation theory, at 500 eV and Γ. They were interpolated to 4×4×4 wavevectors, with the long-ranged forces of the Born charges. A mode's diffusivity sums its couplings to the others by the heat flux, and we gave that sum's delta function a Gaussian's standard deviation of 1.2 meV, which is four spacings of the lower half of the modes. The modes have Bose–Einstein statistics, and the structure is frozen at every temperature. Anharmonicity, the long free paths of sound waves, any electrons' heat and a film's interfaces are left out.", "known_error": "It usually reads low, and it failed its check on films. For about 55 bulk oxide glasses at room temperature, it gave a median 0.8 of the measured value, and 0.65 to 1.1 for eight in ten. About a quarter of those were measured as diffusivities, which we multiplied by our own heat capacities. For 19 oxide and nitride films the median was 0.8 too, but that range was 0.5 to 1.6, and it predicted the changes between one laboratory's films no better than assuming none. In–Zn and In–Ga–Zn oxides read 0.45 to 0.75, and no oxide of Hf or Zr could be checked. Other temperatures are nearly unchecked, and the cold values can be much lower still, as Si₃N₄'s was at 100 K.", "cautions": ["Some of these results are doubtful; see the notes after them."], "at_300_k_w_per_m_k": 0.994, "along_x_y_and_z_at_300_k_w_per_m_k": [0.959, 1.07, 0.953], "by_temperature_w_per_m_k": {"100 K": 0.434, "150 K": 0.644, "200 K": 0.799, "250 K": 0.912, "300 K": 0.994, "400 K": 1.1, "500 K": 1.16, "600 K": 1.19}, "notes_on_the_results": {"cautions": ["In this cell, some interpolated modes away from Γ are imaginary, and are left out."]}}, "dielectric_response": {"method": "Perturbation theory in r²SCAN+rVV10 by our DFT code, on a shifted 2×2×2 mesh, with the ions' part from the harmonic modes at Γ. One soft mode can dominate that part in a cell.", "known_error": "These weren't themselves checked against measurements. In 356 oxide cells both constants were a median 2% above those of a method in VASP, whose static constant erred by about 25% against measured oxides. That one was 1.6 to 1.8 times too high for five of nine films with much La or Zr, and only 0.4 to 0.6 of the four highest measured constants, those of Nb₂O₅, SrTa₂O₆, LaLuO₃ and a bismuth borate.", "electronic_dielectric_constant": 5.32, "static_dielectric_constant": 31.8, "mean_born_charges_e": {"Lu": 4.06, "O": -2.69, "Ta": 6.97, "Ti": 5.3}}, "notes_on_the_results": {"remarks": ["One melt gave no relaxation. The relaxation stalled."]}, "run_times": ["r²SCAN+rVV10 relaxation, perturbation theory with a field and Allen–Feldman sums in our DFT code (99 atoms): 758 s on 16 vCPUs (AMD EPYC)."]}